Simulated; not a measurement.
{"formula": "PdHfF6", "space_group": "R-3", "property": "relaxed structure and formation energy", "method": {"name": "r²SCAN", "program": "dft", "known_error": "On oxides and halides in our tests, it missed measured formation enthalpies by 0.07 eV per atom and volumes by 1% on average. Its competing phases and elements may have used any of our builds. Put on one zero, their energies agreed within 0.13 meV per atom in nine of ten, but about one magnetic run in fifty ended in another state."}, "notes": ["The values with spin–orbit coupling rest on a further run, with no atom moved and the spins started along c. All the others leave it out.", "The hull is built from a list of measured and predicted phases of these elements, in the same method. Most of those were relaxed by a learned potential and then loosely by DFT, which in a few left the potential's cell as it was.", "In our tests the cohesive energies of 22 transition metals missed by 0.4 eV per atom on average, and a compound carries its elements' errors in proportion.", "The formation energy is relative to fcc Pd (ferromagnetic in r²SCAN, unlike the real metal; the moments lower that metal by about 10 meV per Pd atom), hcp Hf and F₂ molecules.", "Our list of phases has no other structure of this formula, so none was compared.", "Its gap is called direct or indirect in the zone of the magnetic cell, which is twice as large as the crystal's primitive cell and folds its bands.", "r²SCAN can choose the wrong magnetic order, or give one to a crystal that really has none."], "caution": "Some of these results are doubtful; see the notes after them.", "structure": {"cell": {"a": 5.351, "c": 14.697}, "sites": [["Pd", "3a", 0, 0, 0], ["Hf", "3b", 0, 0, 0.5], ["F", "18f", 0.0135, 0.3792, 0.2458]], "relaxed_in": "r²SCAN", "before_relaxation": {"source": "a calculated one, made by putting other elements into a structure from the Materials Project or the Crystallography Open Database and relaxing it with the learned potential PET-OMat", "space_group": "R-3", "cell": {"a": 5.53, "c": 14.683}, "sites": [["Pd", "3a", 0, 0, 0], ["Hf", "3b", 0, 0, 0.5], ["F", "18f", 0.0155, 0.3986, 0.2458]]}}, "values": {"formation_energy_eV_per_atom": -3.042, "energy_above_hull_meV_per_atom": 36, "cohesive_energy_eV_per_atom": 5.01, "band_gap_eV": 2.6, "gap_is_direct": false, "least_direct_gap_eV": 2.64, "density_g_per_cm3": 5.45, "volume_Å3_per_atom": 15.18, "magnetic_order": "antiferromagnetic", "kind_of_order_is_decided_in_this_method": true, "net_moment_μB_per_formula_unit": 0.0, "formation_energy_with_spin_orbit_eV_per_atom": -3.04, "band_gap_with_spin_orbit_eV": 2.52, "dimensions_of_bonding": 3, "is_polar": false, "nearest_neighbours_Å": {"Hf–F": 2.0, "Pd–F": 2.17}, "neighbours": {"Pd": "6 F at 2.17 Å [PdF₆ octahedron]", "Hf": "6 F at 2.00 Å [HfF₆ octahedron]", "F": "1 Hf at 2.00 Å and 1 Pd at 2.17 Å (Hf–F–Pd 142°)"}, "shortest_distances_of_other_pairs_Å": {"Pd–Hf": 3.94}, "lowest_mixture_of_other_formulas": [{"formula": "HfF4", "space_group": "P4_2/m", "share_of_atoms": 0.625, "formation_energy_eV_per_atom": -4.076, "structure_is_by_analogy": true}, {"formula": "PdF2", "space_group": "Pa-3", "share_of_atoms": 0.375, "formation_energy_eV_per_atom": -1.412, "structure_is_from": "the Materials Project"}], "energy_above_that_mixture_meV_per_atom": 36}, "notes_on_the_results": {"notes": ["DFT reaches this structure both by itself and after a learned potential has taken the relaxation's first steps. No distortion of lower symmetry was looked for, except any that an order of spins or orbitals brings, so the crystal may be unstable against one.", "Through its 6 F, Pd shares corners with 6 Hf. Through its 6 F, Hf shares corners with 6 Pd.", "The HfF₄ in the mixture lies 6 meV per atom below a measured form, which is in space group C2/c (COD 1539700).", "The PdF₂ in the mixture lies 2 meV per atom below its usual form, which is in space group P4_2/mnm (COD 2310524).", "The relaxed crystal is itself among the listed phases, one built by analogy.", "Without a U, the gap in r²SCAN of a compound with moments on an open d shell can be several times too narrow."]}, "run_times": {"relaxation_and_ground_state": ["r²SCAN single point, 9 runs: from 6 s (8 atoms, 98 k-points, light settings) to 21 s (8 atoms, 400 k-points, spin-polarised) on 4 vCPUs (AMD EPYC), summing to 93 s.", "r²SCAN single point, 3 runs (16 atoms, spin-polarised): from 8 s (54 k-points, light settings) to 21 s (200 k-points) on 16 vCPUs (AMD EPYC), summing to 41 s.", "r²SCAN relaxation, 2 runs (8 atoms, spin-polarised, 7 steps): 12 s (4×4×4 k-mesh) and 16 s (98 k-points) on 4 vCPUs (AMD EPYC).", "r²SCAN single point with band energies, 4 runs (16 atoms, spin-polarised): from 13 s (24 k-points, bands at 12 k-points) to 46 s (200 k-points, bands at 145 k-points) on 16 vCPUs (AMD EPYC), summing to 2.1 min.", "r²SCAN+SOC single point with band energies (16 atoms, 24 k-points, bands at 12 k-points): 62 s on 16 vCPUs (AMD EPYC).", "Together these used 70 vCPU-minutes."]}}